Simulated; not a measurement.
{"material": "amorphous SiO₂/largely crystalline HfO₂ with an oxide layer of Sc", "family": "dipole layers between amorphous silica and largely crystalline hafnia", "design": {"dopant": "Sc", "codopant": null, "share": 50}, "added_cations_1e14_per_cm2": {"Sc": 7.26}, "method": "Learned potentials made this structure. NEP89 quenched the two films, and PET-MAD relaxed them, and then, with every mass set to 25 u, melted the middle of the stack at 5000 K, held it at 3200 K for 4.5 ps, cooled it to 1400 K in 9 ps and then to 100 K, and relaxed it. r²SCAN at 500 eV (PAW, Γ point, dipole correction) then relaxed it for up to 12 steps, towards 0.12 eV/Å. Atoms tagged 0 stayed where the potentials put them, and those tagged 2 moved as one body. The undoped stacks' and crystalline oxides' values were calculated beforehand in the DFT code, with the same PAW files. A threshold shift is the vacuum step of a blank, which is the same stack with a layer of HfO₂, less this stack's.", "check_against_measurements": "This method missed its check: for six elements, differences between mean shifts were 0.32 V off, where 0.25 was allowed and predicting no change gives 0.44. That supports a large change's direction, and not its size. The other quantities are unchecked. Measured with Sc alone, in other stacks: −0.05 V for a whole film of its oxide, with fixed charge taken out (Adachi et al., ECS Transactions 11(4), 157, 2007).", "limits": "There is no silicon channel, gate metal or fixed charge, and the layer was put at the interface by hand. The potentials have no explicit long-range electrostatics. PET-MAD's energies favour large dipoles more than r²SCAN's do, so it probably exaggerates differences between layers. The slab's free faces can set its gap. The melt's height is fixed by an assumed volume for each oxide, which the added thickness mostly repeats.", "note": "This is one small glass. Its step scatters from glass to glass by 0.6 to 1.2 V, depending on the layer, so only the mean of many is a prediction. A state's shares are as the DFT code divides it among the atoms, and another division would give other shares.", "zero_of_the_shifts": "The blank only adds HfO₂ to HfO₂, which should shift nothing, yet its vacuum step lies 0.26 ± 0.05 V from that of the stack with no layer, for an unknown cause. So the zero of these shifts is unsure by about that much, and those from the blank were mostly more negative than the measured ones. This layer's mean shift is negative from the blank and positive from the stack with no layer, so the calculation doesn't show which way it moves a threshold.", "threshold_shift_of_all_cells_V": {"mean": -0.062, "standard_error": 0.065, "cells": 127, "mean_from_the_stack_with_no_layer": 0.209}, "r2SCAN": {"vacuum_step_hafnia_less_silica_eV": -2.38, "slab_gap_eV": 3.581, "highest_filled_state_shares": {"Si": 0.0, "O": 0.94, "Hf": 0.05, "Sc": 0.01}, "lowest_empty_state_shares": {"Si": 0.0, "O": 0.37, "Hf": 0.6, "Sc": 0.03}, "threshold_shift_V": 0.448, "largest_force_left_eV_per_angstrom": 0.051, "dopants": {"Sc": {"effective_coordination_number": 4.81, "oxygen_bond_angstrom": 2.06, "share_of_its_oxygens_on_Si": 0.64, "share_of_its_oxygens_on_Hf": 0.58}}, "Si_O_Si_bridges": 35, "oxygens_on_one_Si": 26, "O_O_bonds": 0}, "structure_from_the_learned_potentials": {"cell_angstrom": [10.5, 10.5, 29.0], "elements": "Si O O O O Si Si O O O Si O Si O O Si Si O Si Si O O O O O O O Si O O Si O O O O O O O Si O Si Si O O Si O Si O O O O Si O O O O Si O O O Si O O Si O O Si O O Si Si Si O Hf Hf O O O O O O O O Hf O Hf O O O O O Hf O Hf O Hf O O O O O Hf Hf O O Hf Hf O O O O O Hf Hf O O O O Hf Hf O O O O Hf Hf O O O O Hf Hf O O Hf Hf O Hf Hf O O O Hf O O O O Sc O O O Sc O O O Sc Sc Sc O O Sc O Sc Sc", "tags": "00000101101101110010101010110010110000110110010101101101111000011010010022122212111111222121212112212111221211122211112212211211122222211221221111111111111111111111", "positions_angstrom": [[2.89, 8.423, 5.931], [7.888, 6.806, 6.279], [8.286, 2.009, 7.258], [9.665, 8.575, 5.783], [4.387, 8.602, 5.356], [8.911, 0.772, 14.842], [6.776, 9.222, 8.813], [4.778, 3.291, 10.64], [5.596, 5.597, 15.812], [8.072, 8.752, 7.949], [3.862, 1.588, 14.487], [8.381, 7.085, 10.874], [1.938, 3.24, 6.998], [7.438, 0.147, 9.147], [10.237, 6.554, 14.337], [8.974, 5.722, 10.099], [1.843, 8.073, 8.472], [3.144, 2.26, 6.518], [4.186, 6.328, 15.719], [1.388, 6.0, 6.473], [6.467, 1.665, 10.694], [4.971, 0.527, 5.766], [3.719, 6.874, 17.232], [1.742, 9.541, 5.574], [4.541, 7.699, 14.799], [8.966, 5.626, 8.468], [0.06, 5.748, 10.54], [9.839, 4.97, 14.594], [0.643, 9.047, 7.931], [0.4, 2.81, 6.694], [0.037, 1.374, 10.351], [2.182, 4.626, 6.235], [3.07, 5.645, 10.628], [8.595, 4.699, 15.503], [7.006, 9.18, 5.521], [5.868, 2.868, 6.21], [1.496, 6.551, 8.004], [10.315, 5.756, 6.175], [1.468, 9.203, 11.313], [6.319, 8.391, 10.113], [8.16, 8.385, 6.354], [7.677, 0.588, 10.645], [8.979, 1.514, 10.924], [10.125, 0.452, 6.303], [8.85, 5.644, 6.844], [0.742, 2.6, 11.129], [0.329, 9.528, 6.393], [2.023, 8.336, 10.036], [4.987, 1.571, 8.27], [4.665, 1.963, 15.918], [2.676, 6.888, 12.931], [9.874, 1.693, 7.275], [0.667, 10.48, 10.76], [9.506, 1.795, 13.671], [2.157, 7.042, 5.496], [6.669, 3.441, 12.788], [7.332, 8.217, 11.424], [4.487, 4.786, 12.768], [0.489, 8.31, 12.226], [5.635, 9.435, 7.686], [4.702, 1.822, 6.677], [6.578, 3.609, 8.572], [3.113, 8.473, 7.548], [3.166, 5.501, 12.216], [4.5, 2.117, 13.103], [1.97, 3.516, 8.583], [5.162, 3.373, 12.286], [10.328, 1.296, 8.76], [8.047, 4.34, 6.38], [5.674, 2.534, 9.485], [7.188, 3.207, 7.102], [5.518, 9.542, 6.072], [3.478, 2.188, 21.817], [10.477, 0.717, 23.21], [6.674, 8.731, 14.801], [6.974, 2.187, 21.821], [5.223, 4.675, 23.586], [5.229, 7.116, 23.637], [5.414, 9.23, 19.77], [5.23, 9.924, 23.583], [0.612, 4.054, 15.095], [5.045, 6.144, 19.666], [8.614, 8.944, 19.981], [3.131, 10.397, 19.576], [9.014, 0.796, 19.108], [1.648, 4.668, 16.707], [10.475, 4.715, 21.629], [10.472, 7.438, 21.824], [10.483, 9.966, 21.625], [1.415, 0.737, 19.46], [1.73, 9.921, 23.58], [1.872, 7.724, 17.934], [3.475, 4.716, 21.631], [3.448, 4.84, 19.571], [10.476, 2.19, 21.823], [7.164, 5.256, 19.542], [1.736, 8.658, 19.892], [3.476, 7.436, 21.827], [8.724, 4.675, 23.585], [0.712, 6.443, 16.784], [6.98, 7.434, 21.818], [2.945, 8.668, 13.94], [10.227, 8.183, 15.705], [4.117, 1.162, 18.416], [1.73, 1.863, 23.633], [3.478, 0.717, 23.208], [5.216, 2.792, 17.892], [8.722, 7.119, 23.644], [1.782, 5.967, 19.005], [9.89, 9.958, 15.002], [8.72, 3.522, 19.945], [3.482, 9.961, 21.626], [6.976, 5.968, 23.214], [8.724, 3.305, 22.112], [5.106, 3.481, 19.852], [8.786, 1.572, 16.239], [1.823, 4.557, 12.486], [7.452, 0.004, 14.52], [6.975, 0.719, 23.212], [8.725, 8.555, 22.109], [6.67, 1.39, 18.355], [1.723, 4.671, 23.585], [8.73, 9.928, 23.577], [7.899, 9.775, 11.554], [10.463, 4.705, 19.543], [1.725, 8.552, 22.109], [8.992, 6.028, 19.552], [8.124, 7.684, 15.626], [3.422, 3.962, 17.732], [5.224, 1.868, 23.639], [5.225, 3.307, 22.112], [5.229, 8.553, 22.11], [1.72, 7.113, 23.639], [6.976, 9.964, 21.628], [10.471, 5.967, 23.215], [7.202, 10.345, 19.595], [1.772, 3.674, 20.103], [1.727, 3.305, 22.109], [3.473, 5.966, 23.216], [3.288, 9.274, 17.896], [8.724, 1.868, 23.639], [6.977, 4.712, 21.63], [10.416, 9.919, 19.44], [6.997, 4.056, 17.858], [5.906, 9.122, 16.744], [9.775, 4.486, 13.042], [0.133, 8.845, 17.695], [1.602, 4.399, 10.221], [0.049, 3.757, 17.794], [2.684, 9.691, 12.259], [6.989, 6.793, 18.172], [5.287, 7.726, 18.36], [6.719, 7.963, 12.884], [1.74, 8.484, 15.459], [8.295, 4.408, 10.666], [0.535, 6.385, 12.437], [7.362, 5.814, 16.471], [0.899, 2.834, 13.375], [2.306, 1.98, 14.446], [2.959, 5.389, 15.313], [8.633, 2.466, 17.939], [3.998, 10.405, 14.683], [4.494, 10.467, 16.729], [8.435, 3.217, 12.189]]}, "structure_after_r2SCAN": {"cell_angstrom": [10.5, 10.5, 29.0], "elements": "Si O O O O Si Si O O O Si O Si O O Si Si O Si Si O O O O O O O Si O O Si O O O O O O O Si O Si Si O O Si O Si O O O O Si O O O O Si O O O Si O O Si O O Si O O Si Si Si O Hf Hf O O O O O O O O Hf O Hf O O O O O Hf O Hf O Hf O O O O O Hf Hf O O Hf Hf O O O O O Hf Hf O O O O Hf Hf O O O O Hf Hf O O O O Hf Hf O O Hf Hf O Hf Hf O O O Hf O O O O Sc O O O Sc O O O Sc Sc Sc O O Sc O Sc Sc", "tags": "00000101101101110010101010110010110000110110010101101101111000011010010022122212111111222121212112212111221211122211112212211211122222211221221111111111111111111111", "positions_angstrom": [[2.89, 8.423, 5.931], [7.888, 6.806, 6.279], [8.286, 2.009, 7.258], [9.665, 8.575, 5.783], [4.387, 8.602, 5.356], [8.898, 0.956, 14.698], [6.776, 9.222, 8.813], [4.779, 3.359, 10.574], [5.462, 5.717, 15.623], [8.072, 8.752, 7.949], [3.786, 1.752, 14.356], [8.433, 7.189, 10.878], [1.938, 3.24, 6.998], [7.418, 0.162, 9.129], [10.208, 6.718, 14.174], [8.992, 5.82, 10.087], [1.843, 8.073, 8.472], [3.144, 2.26, 6.518], [4.108, 6.55, 15.566], [1.388, 6.0, 6.473], [6.457, 1.702, 10.679], [4.971, 0.527, 5.766], [3.672, 7.091, 17.091], [1.742, 9.541, 5.574], [4.489, 7.937, 14.704], [8.966, 5.626, 8.468], [0.087, 5.904, 10.501], [9.79, 5.139, 14.418], [0.643, 9.047, 7.931], [0.4, 2.81, 6.694], [0.029, 1.456, 10.339], [2.182, 4.626, 6.235], [3.133, 5.715, 10.48], [8.529, 4.86, 15.297], [7.006, 9.18, 5.521], [5.868, 2.868, 6.21], [1.496, 6.551, 8.004], [10.315, 5.756, 6.175], [1.623, 9.382, 11.287], [6.307, 8.4, 10.111], [8.16, 8.385, 6.354], [7.669, 0.634, 10.611], [8.965, 1.571, 10.878], [10.125, 0.452, 6.303], [8.85, 5.644, 6.844], [0.697, 2.733, 11.067], [0.329, 9.528, 6.393], [1.965, 8.373, 10.046], [4.987, 1.571, 8.27], [4.608, 2.219, 15.736], [2.807, 7.029, 12.759], [9.874, 1.693, 7.275], [0.698, 10.596, 10.814], [9.497, 1.978, 13.543], [2.157, 7.042, 5.496], [6.655, 3.483, 12.758], [7.328, 8.279, 11.405], [4.535, 4.899, 12.662], [0.836, 8.565, 12.468], [5.635, 9.435, 7.686], [4.702, 1.822, 6.677], [6.578, 3.609, 8.572], [3.113, 8.473, 7.548], [3.245, 5.626, 12.072], [4.417, 2.232, 12.961], [1.97, 3.516, 8.583], [5.167, 3.463, 12.202], [10.328, 1.296, 8.76], [8.047, 4.34, 6.38], [5.666, 2.55, 9.46], [7.188, 3.207, 7.102], [5.518, 9.542, 6.072], [3.408, 2.572, 21.572], [10.408, 1.101, 22.966], [6.627, 8.962, 14.685], [6.904, 2.571, 21.577], [5.153, 5.059, 23.342], [5.159, 7.5, 23.393], [5.339, 9.518, 19.598], [5.16, 10.308, 23.338], [0.564, 4.246, 14.95], [5.008, 6.47, 19.51], [8.544, 9.274, 19.742], [3.033, 10.725, 19.341], [8.918, 1.136, 18.929], [1.573, 4.91, 16.528], [10.405, 5.099, 21.385], [10.402, 7.823, 21.58], [10.413, 10.35, 21.381], [1.332, 1.07, 19.144], [1.66, 10.305, 23.336], [1.812, 8.054, 17.683], [3.405, 5.1, 21.387], [3.383, 5.198, 19.332], [10.406, 2.574, 21.579], [7.086, 5.547, 19.306], [1.654, 9.018, 19.658], [3.406, 7.82, 21.583], [8.654, 5.059, 23.341], [0.604, 6.67, 16.653], [6.91, 7.818, 21.574], [2.871, 8.831, 13.785], [10.158, 8.368, 15.53], [4.066, 1.48, 18.241], [1.66, 2.247, 23.389], [3.409, 1.101, 22.964], [5.152, 3.107, 17.664], [8.652, 7.503, 23.4], [1.726, 6.339, 18.835], [9.865, 10.14, 14.807], [8.643, 3.884, 19.718], [3.412, 10.345, 21.382], [6.906, 6.353, 22.969], [8.654, 3.689, 21.868], [5.064, 3.831, 19.613], [8.805, 1.764, 16.088], [1.864, 4.729, 12.373], [7.423, 0.221, 14.374], [6.905, 1.103, 22.968], [8.656, 8.939, 21.865], [6.583, 1.657, 18.064], [1.654, 5.055, 23.341], [8.66, 10.312, 23.333], [7.904, 9.829, 11.526], [10.389, 5.103, 19.307], [1.655, 8.936, 21.865], [8.888, 6.381, 19.326], [8.067, 7.884, 15.458], [3.351, 4.249, 17.519], [5.154, 2.252, 23.395], [5.155, 3.691, 21.867], [5.159, 8.937, 21.866], [1.65, 7.498, 23.395], [6.907, 10.349, 21.384], [10.401, 6.351, 22.971], [7.117, 10.638, 19.33], [1.708, 4.042, 19.862], [1.657, 3.689, 21.865], [3.403, 6.351, 22.972], [3.284, 9.554, 17.697], [8.654, 2.252, 23.394], [6.907, 5.096, 21.386], [10.337, 10.257, 19.186], [6.95, 4.317, 17.622], [5.927, 9.391, 16.633], [9.789, 4.633, 12.88], [0.038, 9.12, 17.483], [1.611, 4.52, 10.137], [-0.062, 4.059, 17.611], [2.936, 9.882, 12.074], [6.876, 7.015, 17.883], [5.218, 8.005, 18.181], [6.683, 8.046, 12.85], [1.71, 8.642, 15.392], [8.283, 4.524, 10.645], [0.645, 6.559, 12.353], [7.254, 5.984, 16.22], [0.871, 3.019, 13.243], [2.232, 2.144, 14.34], [2.83, 5.693, 15.136], [8.595, 2.782, 17.723], [3.931, 10.591, 14.598], [4.53, 10.758, 16.598], [8.418, 3.296, 12.12]]}, "run_times": ["melt and quench of 2 cells with the learned potential PET-MAD, 64 runs (164 atoms): 3,988 to 5,623 s each on 4 vCPUs (AMD EPYC).", "r²SCAN relaxation, 127 runs (164 atoms): 100 to 1,087 s each on 16 vCPUs (AMD EPYC, Intel Xeon).", "HSE06 single point, 4 runs (164 atoms): 388 to 533 s each on 16 vCPUs (AMD EPYC)."]}